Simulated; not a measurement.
{"material": "amorphous SiO₂/largely crystalline HfO₂ with an oxide layer of 75% Pr and 25% Gd", "family": "dipole layers between amorphous silica and largely crystalline hafnia", "design": {"dopant": "Pr", "codopant": "Gd", "share": 25}, "added_cations_1e14_per_cm2": {"Gd": 1.81, "Pr": 5.44}, "method": "Learned potentials made this structure. NEP89 quenched the two films, and PET-MAD relaxed them, and then, with every mass set to 25 u, melted the middle of the stack at 5000 K, held it at 3200 K for 4.5 ps, cooled it to 1400 K in 9 ps and then to 100 K, and relaxed it. r²SCAN in VASP at 420 eV (PAW, Γ point, dipole correction) then relaxed it for up to 12 steps, towards 0.12 eV/Å. Atoms tagged 0 stayed where the potentials put them, and those tagged 2 moved as one body. A threshold shift is the vacuum step of a blank, which is the same stack with a layer of HfO₂, less this stack's. The learned potential is poor for open 4f shells, so it melted Y in place of Gd, and only the DFT relaxation tells the two apart. There Gd is trivalent, with its 4f electrons held in the core, so their levels are left out of the gap. The learned potential is poor for open 4f shells, so it melted La in place of Pr, and only the DFT relaxation tells the two apart. There Pr is trivalent, with its 4f electrons held in the core, so their levels are left out of the gap. Our DFT code has no PAW file of Eu, Gd or Yb with 4f in the core, so VASP calculated these cells. The undoped ones are our DFT code's.", "check_against_measurements": "This method missed its check: for six elements, differences between mean shifts were 0.32 V off, where 0.25 was allowed and predicting no change gives 0.44. That supports a large change's direction, and not its size. The other quantities are unchecked. Measured with Gd alone, in other stacks: about −0.35 V from a cap of unknown dose, though +0.11 V without the gate's silicon overlayer (Caraveo-Frescas et al., Applied Physics Letters, 2012). No measured shift was compared for Pr.", "limits": "There is no silicon channel, gate metal or fixed charge, and the layer was put at the interface by hand. The potentials have no explicit long-range electrostatics. PET-MAD's energies favour large dipoles more than r²SCAN's do, so it probably exaggerates differences between layers. The slab's free faces can set its gap. The melt's height is fixed by an assumed volume for each oxide, which the added thickness mostly repeats.", "note": "This is one small glass. Its step scatters from glass to glass by 0.6 to 1.2 V, depending on the layer, so only the mean of many is a prediction. A state's shares are of its weight inside VASP's PAW spheres, and another division would give other shares.", "caution": "Some of these results are doubtful; see the notes after them.", "zero_of_the_shifts": "The blank only adds HfO₂ to HfO₂, which should shift nothing, yet its vacuum step lies 0.26 ± 0.05 V from that of the stack with no layer, for an unknown cause. So the zero of these shifts is unsure by about that much, and those from the blank were mostly more negative than the measured ones.", "threshold_shift_of_all_cells_V": {"mean": -0.551, "standard_error": 0.065, "cells": 128, "mean_from_the_stack_with_no_layer": -0.287}, "r2SCAN": {"vacuum_step_hafnia_less_silica_eV": -0.839, "slab_gap_eV": 4.29, "highest_filled_state_shares": {"O": 0.94, "Si": 0.0, "Hf": 0.06, "Pr": 0.0, "Gd": 0.0}, "lowest_empty_state_shares": {"O": 0.16, "Si": 0.01, "Hf": 0.34, "Pr": 0.46, "Gd": 0.03}, "threshold_shift_V": -0.754, "largest_force_left_eV_per_angstrom": 0.226, "dopants": {"Gd": {"effective_coordination_number": 5.29, "oxygen_bond_angstrom": 2.321, "share_of_its_oxygens_on_Si": 0.5, "share_of_its_oxygens_on_Hf": 0.4}, "Pr": {"effective_coordination_number": 5.25, "oxygen_bond_angstrom": 2.421, "share_of_its_oxygens_on_Si": 0.46, "share_of_its_oxygens_on_Hf": 0.46}}, "Si_O_Si_bridges": 42, "oxygens_on_one_Si": 12, "O_O_bonds": 0}, "structure_from_the_learned_potentials": {"cell_angstrom": [10.5, 10.5, 29.0], "elements": "O O O Si O Si O Si O O O Si Si O Si O Si O O Si O O O Si Si O O O Si Si O Si O Si O Si O Si O Si O O Si O Si O O O O Si O O O O O O O O O O Si O Si O Si O O O O O Si O O O O O Hf O Hf Hf Hf Hf O O O O Hf O O Hf O O Hf O O Hf O O Hf O O O Hf O O O O Hf O Hf Hf O O O Hf O Hf O Hf O Hf O O Hf O O O O O O O O O O Hf Hf O Hf O Hf O O Hf O O O O O Pr O O Gd O Pr O Pr Pr O Pr O O Pr Gd O", "tags": "00010110010111000001011011011100011010101001101101001010110000110101000111112111221121212222221222112111212122122211121211122221211211212212211211111111111111111111", "positions_angstrom": [[5.747, 2.725, 7.564], [1.735, 3.892, 5.595], [0.318, 4.396, 7.742], [6.212, 3.167, 9.101], [6.294, 5.914, 7.424], [5.544, 5.602, 10.695], [0.806, 4.282, 10.491], [0.259, 4.372, 6.114], [9.318, 0.576, 5.333], [6.227, 5.546, 12.272], [5.131, 6.697, 5.328], [9.674, 9.786, 10.654], [0.336, 5.179, 9.144], [5.482, 7.719, 13.861], [8.843, 1.992, 5.994], [10.344, 5.91, 5.711], [7.461, 5.685, 8.526], [9.013, 8.357, 5.973], [1.593, 8.544, 7.697], [6.718, 9.3, 10.857], [6.5, 4.325, 5.373], [5.58, 8.949, 9.765], [4.093, 9.899, 14.569], [5.953, 2.95, 5.975], [1.486, 8.075, 9.224], [7.964, 6.563, 13.812], [3.918, 0.04, 8.56], [9.425, 5.56, 9.969], [10.084, 5.078, 11.413], [4.206, 8.949, 8.934], [9.634, 3.344, 5.504], [9.035, 6.769, 6.175], [1.346, 0.962, 8.366], [5.493, 9.048, 14.865], [5.07, 2.378, 12.512], [6.416, 5.857, 5.794], [0.257, 8.73, 10.038], [2.049, 9.017, 6.215], [6.529, 2.011, 10.181], [10.226, 0.905, 8.396], [6.742, 6.328, 9.844], [4.352, 7.884, 7.667], [3.193, 3.701, 6.323], [1.3, 6.464, 9.125], [6.664, 7.017, 12.991], [0.735, 9.336, 5.357], [2.922, 8.488, 9.847], [4.132, 6.246, 10.991], [9.304, 1.963, 7.562], [6.357, 1.686, 11.834], [8.743, 6.346, 7.748], [9.842, 10.011, 7.67], [9.33, 4.126, 12.427], [4.4, 3.028, 5.41], [8.168, 9.483, 10.142], [3.531, 5.275, 6.804], [5.217, 4.18, 9.932], [6.738, 10.035, 14.81], [7.236, 1.981, 5.658], [2.794, 10.474, 6.322], [9.833, 9.723, 6.07], [7.792, 6.409, 5.22], [2.531, 9.564, 14.988], [2.176, 5.206, 19.783], [3.943, 6.858, 6.43], [9.936, 0.811, 10.007], [7.516, 4.09, 8.843], [0.357, 6.3, 12.127], [2.828, 7.73, 5.617], [3.059, 2.506, 7.445], [2.815, 0.906, 7.675], [6.256, 0.05, 11.757], [7.593, 7.617, 18.047], [6.139, 2.923, 15.335], [9.216, 5.356, 19.43], [1.608, 3.19, 16.047], [0.482, 5.382, 23.35], [0.369, 2.562, 18.053], [9.098, 9.08, 18.274], [0.497, 1.264, 19.675], [2.233, 8.046, 22.245], [7.481, 5.382, 23.35], [9.389, 0.021, 19.608], [1.125, 0.164, 17.936], [7.482, 6.634, 21.766], [5.75, 2.174, 19.981], [9.231, 8.045, 22.248], [9.695, 2.068, 14.992], [7.479, 3.91, 21.962], [5.728, 2.795, 22.252], [0.48, 9.161, 21.962], [9.23, 4.234, 23.777], [7.482, 0.13, 23.356], [7.479, 1.384, 21.774], [2.219, 0.031, 20.082], [0.481, 0.129, 23.356], [5.736, 9.483, 23.777], [2.231, 4.232, 23.78], [2.15, 3.758, 18.264], [2.206, 2.591, 20.056], [7.484, 9.163, 21.959], [5.864, 5.31, 19.364], [7.602, 6.41, 19.694], [3.588, 4.93, 14.353], [5.726, 1.426, 23.728], [3.826, 7.565, 18.201], [2.229, 6.674, 23.718], [0.501, 1.282, 16.393], [5.731, 6.677, 23.72], [3.98, 5.382, 23.348], [3.858, 1.271, 19.655], [3.978, 3.909, 21.96], [9.229, 9.481, 23.78], [9.232, 1.424, 23.728], [0.419, 6.438, 19.552], [9.19, 7.837, 20.132], [5.707, 8.705, 18.246], [2.228, 1.422, 23.731], [10.479, 4.515, 16.03], [5.728, 4.236, 23.774], [2.319, 9.102, 18.577], [2.212, 7.744, 20.135], [1.778, 0.528, 14.958], [2.229, 2.792, 22.255], [0.481, 6.634, 21.765], [3.981, 6.635, 21.764], [2.233, 9.48, 23.775], [4.268, 10.122, 18.584], [9.233, 6.675, 23.722], [0.667, 5.985, 14.952], [0.415, 8.04, 18.233], [0.481, 1.382, 21.773], [3.707, 5.02, 17.693], [5.705, 7.787, 20.087], [9.229, 2.794, 22.254], [3.969, 6.224, 19.632], [3.978, 1.383, 21.773], [5.734, 8.046, 22.246], [9.252, 2.468, 20.192], [3.983, 0.129, 23.355], [3.986, 9.162, 21.961], [7.127, 10.098, 18.582], [7.68, 1.348, 19.585], [0.481, 3.909, 21.963], [1.852, 2.971, 12.907], [7.038, 8.074, 11.856], [9.366, 10.36, 16.623], [7.527, 2.147, 17.767], [2.92, 6.49, 15.987], [5.363, 8.333, 16.305], [9.9, 9.9, 12.243], [7.475, 4.14, 13.89], [0.84, 5.35, 17.643], [10.145, 7.779, 13.732], [8.565, 4.499, 15.726], [3.643, 2.537, 14.363], [5.794, 3.657, 17.609], [1.85, 8.437, 14.049], [2.611, 5.203, 12.318], [7.674, 2.108, 12.729], [3.732, 2.404, 17.976], [10.346, 1.898, 12.701], [7.693, 1.233, 15.716], [2.496, 8.894, 16.46]]}, "structure_after_r2SCAN": {"cell_angstrom": [10.5, 10.5, 29.0], "elements": "O O O Si O Si O Si O O O Si Si O Si O Si O O Si O O O Si Si O O O Si Si O Si O Si O Si O Si O Si O O Si O Si O O O O Si O O O O O O O O O O Si O Si O Si O O O O O Si O O O O O Hf O Hf Hf Hf Hf O O O O Hf O O Hf O O Hf O O Hf O O Hf O O O Hf O O O O Hf O Hf Hf O O O Hf O Hf O Hf O Hf O O Hf O O O O O O O O O O Hf Hf O Hf O Hf O O Hf O O O O O Pr O O Gd O Pr O Pr Pr O Pr O O Pr Gd O", "tags": "00010110010111000001011011011100011010101001101101001010110000110101000111112111221121212222221222112111212122122211121211122221211211212212211211111111111111111111", "positions_angstrom": [[5.747, 2.725, 7.564], [1.735, 3.892, 5.595], [0.318, 4.396, 7.742], [6.247, 3.119, 9.09], [6.294, 5.914, 7.424], [5.406, 5.486, 10.616], [0.69, 4.315, 10.49], [0.259, 4.372, 6.114], [9.318, 0.576, 5.333], [6.226, 5.434, 12.11], [5.131, 6.697, 5.328], [9.666, 9.721, 10.627], [0.274, 5.196, 9.13], [5.418, 7.552, 13.491], [8.843, 1.992, 5.994], [10.344, 5.91, 5.711], [7.461, 5.685, 8.526], [9.013, 8.357, 5.973], [1.593, 8.544, 7.697], [6.771, 9.188, 10.771], [6.5, 4.325, 5.373], [5.604, 8.88, 9.708], [4.035, 9.593, 14.291], [5.953, 2.95, 5.975], [1.502, 8.059, 9.217], [7.921, 6.427, 13.745], [3.918, 0.04, 8.56], [9.304, 5.554, 9.876], [9.88, 5.049, 11.346], [4.212, 8.943, 8.925], [9.634, 3.344, 5.504], [9.035, 6.769, 6.175], [1.346, 0.962, 8.366], [5.44, 8.775, 14.585], [5.197, 2.332, 12.403], [6.416, 5.857, 5.794], [0.28, 8.729, 10.008], [2.049, 9.017, 6.215], [6.665, 1.954, 10.138], [10.226, 0.905, 8.396], [6.596, 6.277, 9.787], [4.352, 7.884, 7.667], [3.193, 3.701, 6.323], [1.259, 6.462, 9.118], [6.706, 6.881, 12.802], [0.735, 9.336, 5.357], [2.937, 8.468, 9.843], [3.98, 6.07, 10.956], [9.304, 1.963, 7.562], [6.424, 1.544, 11.753], [8.743, 6.346, 7.748], [9.842, 10.011, 7.67], [9.142, 3.977, 12.243], [4.4, 3.028, 5.41], [8.189, 9.45, 10.026], [3.531, 5.275, 6.804], [5.169, 4.051, 9.87], [6.674, 9.775, 14.552], [7.236, 1.981, 5.658], [2.794, 10.474, 6.322], [9.833, 9.723, 6.07], [7.792, 6.409, 5.22], [2.521, 9.085, 14.635], [2.148, 4.694, 19.423], [3.943, 6.858, 6.43], [9.943, 0.782, 10.017], [7.516, 4.09, 8.843], [0.049, 6.319, 12.059], [2.828, 7.73, 5.617], [3.059, 2.506, 7.445], [2.815, 0.906, 7.675], [6.267, -0.073, 11.659], [7.599, 7.107, 17.649], [5.986, 2.63, 15.145], [9.225, 4.853, 19.066], [1.724, 2.72, 15.777], [0.485, 4.82, 22.952], [0.367, 2.038, 17.69], [9.099, 8.553, 17.878], [0.491, 0.75, 19.3], [2.236, 7.484, 21.847], [7.484, 4.82, 22.952], [9.405, -0.5, 19.177], [1.113, -0.36, 17.592], [7.485, 6.073, 21.368], [5.747, 1.631, 19.59], [9.234, 7.484, 21.85], [9.849, 1.837, 14.762], [7.482, 3.349, 21.564], [5.731, 2.233, 21.854], [0.483, 8.599, 21.564], [9.233, 3.672, 23.379], [7.486, -0.432, 22.958], [7.482, 0.822, 21.376], [2.214, -0.497, 19.718], [0.484, -0.433, 22.958], [5.739, 8.921, 23.379], [2.234, 3.67, 23.381], [2.142, 3.224, 17.911], [2.198, 2.053, 19.686], [7.487, 8.601, 21.56], [5.881, 4.81, 19.02], [7.611, 5.904, 19.303], [3.626, 4.746, 14.196], [5.729, 0.865, 23.33], [3.828, 7.062, 17.853], [2.232, 6.113, 23.319], [0.519, 0.746, 16.056], [5.734, 6.115, 23.321], [3.983, 4.82, 22.95], [3.844, 0.728, 19.295], [3.981, 3.347, 21.561], [9.232, 8.919, 23.382], [9.236, 0.863, 23.33], [0.42, 5.905, 19.166], [9.189, 7.33, 19.728], [5.723, 8.199, 17.896], [2.231, 0.86, 23.332], [10.46, 3.961, 15.633], [5.731, 3.674, 23.376], [2.33, 8.606, 18.237], [2.198, 7.22, 19.748], [1.649, -0.028, 14.571], [2.232, 2.23, 21.856], [0.484, 6.072, 21.366], [3.984, 6.073, 21.366], [2.236, 8.918, 23.377], [4.279, 9.586, 18.267], [9.236, 6.113, 23.324], [0.611, 5.522, 14.64], [0.418, 7.5, 17.816], [0.484, 0.82, 21.374], [3.712, 4.499, 17.425], [5.721, 7.257, 19.716], [9.232, 2.232, 21.855], [3.964, 5.694, 19.259], [3.981, 0.821, 21.374], [5.737, 7.484, 21.847], [9.262, 1.912, 19.81], [3.986, -0.433, 22.957], [3.989, 8.6, 21.563], [7.149, 9.56, 18.241], [7.698, 0.799, 19.205], [0.484, 3.347, 21.564], [1.741, 3.0, 12.793], [7.21, 7.962, 11.729], [9.428, 9.798, 16.131], [7.566, 1.631, 17.418], [2.717, 6.03, 15.87], [5.357, 7.971, 15.972], [9.84, 9.804, 12.222], [7.228, 3.956, 13.715], [0.852, 4.817, 17.255], [9.997, 7.67, 13.785], [8.531, 4.045, 15.444], [3.595, 2.43, 14.141], [5.726, 3.072, 17.436], [1.906, 7.883, 13.728], [2.343, 5.344, 12.4], [7.717, 1.844, 12.755], [3.712, 1.854, 17.63], [10.312, 1.844, 12.447], [7.7, 1.016, 15.273], [2.488, 8.44, 16.124]]}, "notes_on_the_results": {"known_limit": "Where our DFT code holds a lanthanide's 4f shell in the core, it uses pslibrary's PAW files with an added f projector. That projector was set by agreement with VASP, so a repeat in VASP isn't wholly independent. "}, "run_times": ["melt and quench of 2 cells with the learned potential PET-MAD, 64 runs (164 atoms): 1,934 to 5,823 s each on 4 vCPUs (AMD EPYC, Intel Xeon).", "r²SCAN relaxation in VASP, 128 runs (164 atoms): 898 to 4,539 s each on 16 vCPUs (AMD EPYC, Intel Xeon).", "HSE06 single point in VASP, 4 runs (164 atoms): 1,324 to 2,390 s each on 16 vCPUs (AMD EPYC, Intel Xeon)."]}